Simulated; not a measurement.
{"formula": "ZrO2", "space_group": "P4_2/nmc", "property": "point defect", "of": {"defect": "interstitial Zn"}, "method": {"name": "DD-RSH-CAM supercell at one k-point, with the atoms relaxed from where r²SCAN left them after a search in PBEsol, and corrected for its size, with r²SCAN's changes of energy in a larger supercell of 144 atoms", "program": "VASP 6.6.1, with our DFT code for the band gap and the permittivities, and pydefect 0.10.1 for the correction", "known_error": "This sort of defect wasn't checked systematically, but donors' levels deeper than 0.1 eV were 0.4 eV from measured ones on average, and anion vacancies' 0.2 eV; those tests had no larger supercell and no relaxation in the hybrid. This method failed a later check on impurities of many sorts, though it would have passed without the cases in Ge. It missed 6 of 24 measured levels, and we allowed at most a fifth. With each missed one put at a band edge, it was off by 19% of the gap on average, and a guess of mid-gap by 28%. That leaves out 82 more, which it hadn't settled or hadn't been run for. Of the 17 in hosts other than Ge it missed 3, and was off by 14%, against that guess's 25%."}, "notes": ["Charges from +2 to 0 were calculated, in a supercell of 60 atoms whose images lie 9.6 Å apart. There, at one mean-value k-point, away from Γ, VASP relaxed seven defect structures with PBEsol, and then, with r²SCAN, the best at each charge that the defect held. A relaxation stops, often at its first step in the second functional, once it is predicted to gain under 4 meV more in the first or 8 meV in the second, and that gain is counted. One that runs out of steps may have up to 50 meV left. The size correction (after Kumagai and Oba) uses a static permittivity of 18 to 75 by axis.", "VASP then relaxed the perfect cell and four of the defect's structures in DD-RSH-CAM, on the same lattice. The perfect cell's atoms moved by up to 0.02 Å, which gained 0.04 eV, and the defect's structures were given the same moves beforehand. The valence-band top is the perfect cell's highest level, moved by r²SCAN's step from its k-point to the true top. The gap of 6.66 eV is DD-RSH-CAM's by our DFT code on r²SCAN's structure, plus the 0.04 eV by which relaxing widened it at the cell's k-point. DD-RSH-CAM's share of exact exchange falls from 100% at short range to 20% at long range, which is the inverse of the crystal's electronic permittivity, and is half way between at 0.3 Å. Where a band edge is made of d levels whose shell isn't full, DD-RSH-CAM's gap can be far too wide: by 1 to 3 eV in the monoxides from MnO to NiO (Liu et al., 2020, J. Phys.: Condens. Matter 32, 015502). In our tests it is 0.7 eV too wide in TiO₂, whose shell is empty, and in LiCoO₂, whose cobalt has no moment, it is 6.5 eV where HSE06 gives 4.2.", "Each charge's spin was chosen at a k-point that splits degenerate levels, and in PBEsol unless another came close there, so a higher one may be the true one. Only its likeliest places were calculated, so a lower one may have been missed. Only the nearest neighbours are listed, so longer bonds may be left out.", "The remaining notes are on the crystal's structure and ground state.", "The gap in r²SCAN is typically 20 to 30% too narrow, by our tests."], "caution": "Some of these results are doubtful; see the notes after them.", "structure": {"origin_choice": 2, "cell": {"a": 3.601, "c": 5.228}, "sites": [["Zr", "2a", 0.75, 0.25, 0.75], ["O", "4d", 0.25, 0.25, 0.0532]], "relaxed_in": "r²SCAN", "starting_structure": "a calculated one from the Materials Project"}, "values": {"host_band_gap_eV": 6.66, "stable_charges": [2, 0], "further_charges_may_be_stable": true, "transition_levels": [{"charges": "+2/0", "above_valence_band_eV": 5.66, "below_conduction_band_eV": 1.0}]}, "ground_state": {"method": "r²SCAN", "program": "our DFT code", "energy_above_hull_meV_per_atom": 27, "magnetic_order": "none"}, "notes_on_the_results": {"notes": ["With r²SCAN, VASP also relaxed the states that are stable or nearly so in a larger supercell, of 144 atoms whose images lie 12.7 Å apart, and corrected them likewise. That changed their energies by −0.17 eV at +2, −0.09 eV at +1 and −0.01 eV at 0. DD-RSH-CAM wasn't run in that cell, and its energies at those charges are given the same changes.", "As the Fermi level rises through the gap, the defect's charge goes from +2 to 0. (+2/0) lies 5.66 eV above the valence-band top and 1.00 eV below the conduction-band bottom. It takes more than one electron at once (negative U), and there the charge +1 lies 0.18 eV higher. No negative state was found to be stable in the gap.", "Counting from the valence-band top, the study from r²SCAN's energies, in HSE06's gap of 5.7 eV, has (+2/0) at 4.93 eV. That puts (+2/0) 0.78 eV below HSE06's conduction-band bottom.", "At a charge of +2, it has 6 O at 1.98 to 2.32 Å. At a charge of 0, it has 4 O at 1.97 to 2.30 Å.", "The defect's own relaxation in DD-RSH-CAM gained 0.02 eV at +2, 0.12 eV at +1 and 0.06 eV at 0.", "The following capture's numbers are only for information, and aren't settled, since one of its two states isn't counted as stable. At a charge of 0 the defect can capture a hole from the valence-band top, which frees 5.49 eV. The atoms then move, by 9.5 amu^½ Å in mass-weighted distance, and give 1.62 eV to phonons, so the emission peaks at 3.87 eV. Of that relaxation, 0.44 eV is the correction for the cell's size, mostly for the ions' polarisation beyond it. The motion and its forces are only those within the cell. By the forces that set off that motion, the phonons' mean energy is 52 meV, and so the Huang–Rhys factor is 31. That makes the band 0.68 eV wide at half its height in the cold, and 0.78 eV at 300 K. The two states' parabolas cross 2.3 eV up, which is the classical barrier to capture without light. Any error in DD-RSH-CAM's gap passes into these energies. This capture is at the level (+1/0), 5.49 eV above the valence-band top and 1.17 eV below the conduction-band bottom. That isn't among the levels above, since the state at a charge of +1 misses being stable by 0.18 eV where it comes nearest. In that state, with one unpaired electron and 75% of the atoms' spin on one Zr, it has 6 O at 2.02 to 2.20 Å.", "No run was made at a negative charge, since the search stops where PBEsol shows no level of the defect's own for more electrons, so such a state isn't ruled out.", "The functionals r²SCAN, HSE06 and DD-RSH-CAM agree that this defect can turn positive (a donor level), and that it is stable at a charge of +2 and 0. A level counts here however deep it is, and needn't dope the crystal. Further charges may be stable in each. The one level that can be compared is (+2/0): r²SCAN, HSE06 and DD-RSH-CAM put it 86%, 87% and 85% of the way up their gaps, and differ by 2% of the gap. These results aren't independent: each hybrid starts from r²SCAN's structures and spins and tries no other charge, and r²SCAN takes HSE06's band edges.", "Across a series of dopants between the atoms in this crystal, r²SCAN, HSE06 and DD-RSH-CAM mostly agree on the trend of the levels that all three give as values. Among 11 dopants, 33 pairs of those levels have the same charges and lie at least 5% of the gap apart in some functional, and all three put 28 of these pairs in the same order. That leaves out any level that one of them doesn't settle, on which they may agree less. On whether a dopant can turn positive, negative, both or neither anywhere in the gap, they agree for 10 of the 11 whose stable charges all three give.", "The remaining notes are on the crystal's structure and ground state.", "The crystal lies 27 meV per atom above another structure of this formula, a measured one (COD 2300296) in space group P2_1/c."]}, "run_times": {"this_property": ["Our DFT code, r²SCAN DFPT permittivity and Born charges with their ground state (6 atoms, 150 k-points, further k-points of its own for the field's response): 7 s on 4 vCPUs (AMD EPYC).", "Our DFT code, RPA@r²SCAN dielectric matrix at one q-point with its ground state (6 atoms, 8 k-points, 609 empty bands, 150 eV screening cutoff): 5 s on 4 vCPUs (AMD EPYC).", "Our DFT code, DD-RSH-CAM single point (6 atoms, 72 k-points): 10 s on 16 vCPUs (AMD EPYC).", "Our DFT code, DD-RSH-CAM's screened stand-in single point with band energies (6 atoms, 72 k-points, bands at 4 k-points): 15 s on 16 vCPUs (AMD EPYC).", "Our DFT code, r²SCAN single point (6 atoms, 150 k-points): 6 s on 4 vCPUs (Intel Xeon).", "Our DFT code, HSE06 single point with band energies (6 atoms, 72 k-points, bands at 4 k-points): 11 s on 16 vCPUs (AMD EPYC).", "Our DFT code, r²SCAN single point with band energies (6 atoms, 256 k-points, bands at 4 k-points): 9 s on 4 vCPUs (Intel Xeon).", "Our DFT code, r²SCAN DFPT Γ-point phonons, permittivity and Born charges with their ground state (6 atoms, 150 k-points, further k-points of its own for the field's response): 19 s on 4 vCPUs (AMD EPYC).", "pydefect, finite-size charge corrections, 24 runs: 2 to 4 s each on 4 vCPUs, summing to 67 s.", "Its runs, timed or not, include those on the perfect crystal, and the semilocal search for the defect's structures."]}}